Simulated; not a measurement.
{"material": "Pt(001) on LaAlO₃(10−14) (rhombohedral perovskite structure)", "family": "metal films on oxides and halides", "design": {"metal": "Pt(001)", "substrate": "LaAlO3(10-14)"}, "interface": "Pt(001) on LaAlO₃(10−14) (rhombohedral perovskite structure)", "metal_structure": "fcc", "model": "A clean film on a clean face, at 0 K. It is strained to a common cell with at least six of its atoms to a layer, and never to a smaller one or a multiple of that, even where the two lattices match, so it usually meets the face at many different sites. The work of adhesion is the work to part them, or twice the metal's surface energy if that is less. The contact angle follows from it by the Young–Dupré equation.", "method": "r²SCAN+rVV10 with PAW at 450 eV, in the DFT code. The learned potential PET-MAD searched for the face's reconstruction and the film's placing, and DFT relaxed the lowest that it found, with the ceramic's lower half held and the film's outer layers rigid. There is no dipole correction. Each material's crystal and surface energy, and an insulator's band edges, were calculated once beforehand, and aren't among this design's timed runs.", "check_against_measurements": {"summary": "The work of adhesion was compared with published wetting, mostly read at second hand (Harding 1970, Ogino 1973, Li 1992, Gladkikh 2015, and others). Nearly all is of liquid drops, whose works were divided by 0.78, the median ratio of the liquids' measured tensions to the calculated surface energies. On 46 pairs, changes were 0.73 J/m² off, against 0.84 for predicting none, but changes of substrate alone were no better than predicting none, and Fe, Co and Ni on silica came out about 1 J/m² too low. So the least change is supported only for a change of metal. A single contact angle, fitted to all pairs, does better, at 0.60. Pairs that reacted in the laboratory were left out, though some are allowed here, such as Ti on MgO. The angle was not scored, and the height and the barrier are unchecked. Three pairs that were found later, on Y₂O₃ and BaTiO₃, were missed by 0.4 to 0.6 J/m², and leave those figures nearly as they are. Only 16 of the listed crystals were compared, so the rest are unchecked, as are films of Sb, Bi and compounds.", "properties": {"work of adhesion": {"bar": "missed, with an error in a change of 0.73 J/m² where at most 0.45 was allowed, and 73% of signs right where 80% were needed", "least_change_taken_as_resolved": "0.8 J/m²"}}, "failed": {"a work of adhesion's change between two substrates": "an error in a change of 0.68 J/m², against a bar of 0.45 and 0.60 for predicting no change"}}, "caution": "Some of these results are doubtful; see the notes after them.", "work_of_adhesion_J_per_m2": 1.63, "work_to_part_J_per_m2": 1.63, "work_to_part_before_sides_relax_J_per_m2": 1.99, "work_to_part_by_PET_MAD_J_per_m2": 1.1, "given_back_as_sides_relax_J_per_m2": {"film": 0.08, "ceramic": 0.29}, "contact_angle_degrees": 110, "metal_surface_energy_J_per_m2": 2.5, "ceramic_surface_energy_mean_of_both_faces_J_per_m2": 1.85, "first_layer_above_highest_ceramic_atom_angstrom": 1.61, "first_layer_to_nearest_ceramic_atom": {"Pt–O": {"least_angstrom": 2.03, "mean_angstrom": 2.64, "film_atoms": 16, "film_atoms_near_the_least": 8, "near_means_within_angstrom": 0.35}, "Pt–La": {"least_angstrom": 3.12, "mean_angstrom": 3.28, "film_atoms": 16, "film_atoms_near_the_least": 16, "near_means_within_angstrom": 0.35}, "Pt–Al": {"least_angstrom": 3.17, "mean_angstrom": 3.42, "film_atoms": 16, "film_atoms_near_the_least": 8, "near_means_within_angstrom": 0.35}}, "in_the_top_angstrom_of_a_cell_of_the_bare_face": "4 O and 2 La", "area_angstrom2": 121.5, "film_principal_strains": [0.0218, -0.0358], "angle_as_laid_between_film_shortest_in_plane_bond_and_face_shortest_repeat_degrees": 0.0, "k_mesh": [5, 1, 1], "electron_barrier_with_HSE06_edges_eV": 2.44, "ceramic_HSE06_gap_on_its_mesh_eV": 5.29, "barrier_range_over_the_middle_atoms_eV": 0.35, "barrier_definition": "The bulk's HSE06 conduction edge, lined up on the electrostatic potential at the slab's middle atoms, less the slab's r²SCAN+rVV10 Fermi level. The range is the span of those atoms' line-ups. That span is between single sites of a thin, relaxed slab, and isn't the mean's error. In 173 test designs the innermost atoms alone moved the mean by at most about 0.25 eV.", "bulk_HSE06_and_r2SCAN_edges_seconds_on_16_CPUs": 36, "crystals": ["LaAlO₃ is indexed in R-3c, with a = 5.353 Å, c = 13.077 Å, as DFT relaxed it. It started from the Crystallography Open Database's entry 1521190, which PET-MAD relaxed first."], "structure_relaxed_by_PET_MAD": {"cell_angstrom": [[-3.093, 4.37, 0.0], [-18.522, -13.109, 0.0], [0.0, 0.0, 28.874]], "elements": ["O", "O", "O", "O", "O", "O", "La", "La", "La", "Al", "Al", "Al", "Al", "Al", "Al", "La", "La", "La", "O", "O", "O", "O", "O", "O", "O", "O", "O", "O", "O", "O", "O", "O", "O", "O", "O", "O", "La", "La", "La", "La", "La", "La", "Al", "Al", "Al", "Al", "Al", "Al", "O", "O", "O", "O", "O", "O", "O", "O", "O", "O", "O", "O", "O", "O", "O", "O", "O", "O", "La", "La", "La", "La", "La", "La", "Al", "Al", "Al", "Al", "Al", "Al", "O", "O", "O", "O", "O", "O", "O", "O", "O", "O", "O", "O", "O", "O", "O", "O", "O", "O", "La", "La", "La", "Al", "Al", "Al", "La", "La", "La", "Al", "Al", "Al", "O", "O", "O", "O", "O", "O", "O", "O", "O", "O", "O", "O", "Pt", "Pt", "Pt", "Pt", "Pt", "Pt", "Pt", "Pt", "Pt", "Pt", "Pt", "Pt", "Pt", "Pt", "Pt", "Pt", "Pt", "Pt", "Pt", "Pt", "Pt", "Pt", "Pt", "Pt", "Pt", "Pt", "Pt", "Pt", "Pt", "Pt", "Pt", "Pt", "Pt", "Pt", "Pt", "Pt", "Pt", "Pt", "Pt", "Pt", "Pt", "Pt", "Pt", "Pt", "Pt", "Pt", "Pt", "Pt", "Pt", "Pt", "Pt", "Pt", "Pt", "Pt", "Pt", "Pt", "Pt", "Pt", "Pt", "Pt", "Pt", "Pt", "Pt", "Pt"], "positions_angstrom": [[-5.192, 0.827, 5.5], [-11.366, -3.542, 5.5], [-17.54, -7.912, 5.5], [-7.125, -2.988, 5.5], [-13.299, -7.357, 5.5], [-19.473, -11.727, 5.5], [-6.18, -1.087, 6.442], [-12.354, -5.456, 6.442], [-18.528, -9.826, 6.442], [-6.291, -4.184, 6.59], [-12.465, -8.553, 6.59], [-18.639, -12.923, 6.59], [-6.043, 2.012, 6.59], [-12.217, -2.358, 6.59], [-18.391, -6.727, 6.59], [-3.085, 1.086, 6.442], [-9.259, -3.283, 6.442], [-15.433, -7.653, 6.442], [-7.694, 1.06, 6.476], [-13.868, -3.309, 6.476], [-20.042, -7.679, 6.476], [-1.564, -1.055, 6.476], [-7.738, -5.425, 6.476], [-13.912, -9.794, 6.476], [-3.945, -1.035, 7.612], [-10.119, -5.405, 7.612], [-16.293, -9.774, 7.612], [-2.294, 3.178, 7.612], [-8.467, -1.192, 7.612], [-14.641, -5.561, 7.612], [-5.43, 1.244, 8.087], [-11.604, -3.126, 8.087], [-17.778, -7.495, 8.087], [-6.812, -3.35, 8.087], [-12.986, -7.72, 8.087], [-19.16, -12.09, 8.087], [-1.53, -1.082, 9.212], [-7.704, -5.452, 9.212], [-13.878, -9.821, 9.212], [-7.708, 1.101, 9.212], [-13.882, -3.268, 9.212], [-20.056, -7.638, 9.212], [-4.616, 0.005, 9.183], [-10.79, -4.365, 9.183], [-16.963, -8.734, 9.183], [-7.71, -2.17, 9.183], [-13.883, -6.54, 9.183], [-20.057, -10.909, 9.183], [-3.015, 1.014, 9.175], [-9.189, -3.355, 9.175], [-15.363, -7.725, 9.175], [-6.226, -0.996, 9.175], [-12.399, -5.365, 9.175], [-18.573, -9.735, 9.175], [-2.43, 3.291, 10.459], [-8.604, -1.079, 10.459], [-14.777, -5.448, 10.459], [-3.884, -1.201, 10.459], [-10.058, -5.57, 10.459], [-16.232, -9.94, 10.459], [-5.257, 1.106, 10.608], [-11.431, -3.263, 10.608], [-17.605, -7.633, 10.608], [-6.884, -3.141, 10.608], [-13.058, -7.511, 10.608], [-19.232, -11.88, 10.608], [-6.153, -1.08, 11.852], [-12.331, -5.435, 11.851], [-18.502, -9.815, 11.844], [-3.06, 1.103, 11.849], [-9.242, -3.26, 11.842], [-15.422, -7.626, 11.852], [-6.137, -4.358, 11.879], [-12.325, -8.723, 11.891], [-18.499, -13.107, 11.879], [-6.156, 2.2, 11.892], [-12.344, -2.164, 11.88], [-18.505, -6.524, 11.879], [-7.623, 1.018, 11.866], [-13.817, -3.357, 11.869], [-19.983, -7.722, 11.88], [-1.591, -0.992, 11.869], [-7.756, -5.355, 11.882], [-13.926, -9.715, 11.869], [-3.946, -1.038, 13.076], [-10.167, -5.37, 13.004], [-16.299, -9.709, 13.0], [-2.277, 3.121, 13.004], [-8.406, -1.219, 12.999], [-14.641, -5.562, 13.075], [-6.764, -3.347, 13.418], [-12.961, -7.72, 13.478], [-19.144, -12.108, 13.41], [-5.42, 1.264, 13.474], [-11.615, -3.106, 13.409], [-17.761, -7.455, 13.416], [-1.505, -1.034, 14.64], [-7.694, -5.425, 14.58], [-13.875, -9.812, 14.638], [-4.558, -0.054, 14.471], [-10.745, -4.391, 14.455], [-16.925, -8.774, 14.454], [-7.7, 1.104, 14.642], [-13.827, -3.26, 14.643], [-20.029, -7.637, 14.581], [-7.733, -2.12, 14.451], [-13.918, -6.468, 14.47], [-20.069, -10.86, 14.453], [-3.011, 1.033, 14.463], [-9.197, -3.306, 14.399], [-15.379, -7.663, 14.468], [-6.171, -1.032, 14.472], [-12.379, -5.37, 14.462], [-18.53, -9.763, 14.401], [-20.942, -9.674, 15.515], [-8.59, -0.925, 15.518], [-14.671, -5.441, 15.822], [-3.835, -1.11, 15.82], [-9.914, -5.611, 15.513], [-16.079, -9.982, 15.519], [-28.922, -12.191, 17.236], [-26.714, -10.682, 17.426], [-24.236, -8.945, 17.434], [-22.085, -7.353, 17.208], [-19.792, -5.888, 17.42], [-17.303, -4.052, 17.512], [-15.098, -2.488, 17.507], [-31.076, -13.87, 17.419], [-30.671, -10.161, 17.418], [-28.119, -8.411, 17.514], [-25.906, -6.858, 17.509], [-23.428, -5.034, 17.419], [-21.124, -3.568, 17.233], [-18.982, -1.967, 17.427], [-16.513, -0.218, 17.436], [-32.813, -11.837, 17.204], [-30.868, -12.016, 19.365], [-28.577, -10.384, 19.39], [-26.229, -8.743, 19.463], [-23.899, -7.076, 19.388], [-21.604, -5.463, 19.365], [-19.307, -3.845, 19.394], [-16.982, -2.17, 19.462], [-14.631, -0.532, 19.392], [-29.321, -14.201, 19.413], [-27.046, -12.56, 19.392], [-24.693, -10.914, 19.45], [-22.36, -9.245, 19.391], [-20.059, -7.649, 19.414], [-17.754, -6.044, 19.386], [-15.425, -4.368, 19.45], [-13.072, -2.73, 19.388], [-28.933, -12.286, 21.411], [-26.618, -10.648, 21.411], [-24.302, -9.009, 21.411], [-21.987, -7.371, 21.411], [-19.672, -5.732, 21.411], [-17.357, -4.093, 21.411], [-15.042, -2.455, 21.411], [-31.248, -13.925, 21.411], [-30.479, -10.102, 21.411], [-28.164, -8.463, 21.411], [-25.849, -6.824, 21.411], [-23.534, -5.186, 21.411], [-21.218, -3.547, 21.411], [-18.903, -1.909, 21.411], [-16.588, -0.27, 21.411], [-32.794, -11.74, 21.411], [-30.864, -12.013, 23.374], [-28.548, -10.375, 23.374], [-26.233, -8.736, 23.374], [-23.918, -7.098, 23.374], [-21.603, -5.459, 23.374], [-19.288, -3.82, 23.374], [-16.972, -2.182, 23.374], [-14.657, -0.543, 23.374], [-29.317, -14.198, 23.374], [-27.002, -12.559, 23.374], [-24.687, -10.921, 23.374], [-22.372, -9.282, 23.374], [-20.057, -7.644, 23.374], [-17.741, -6.005, 23.374], [-15.426, -4.366, 23.374], [-13.111, -2.728, 23.374]]}, "structure_relaxed_by_DFT": {"cell_angstrom": [[-3.093, 4.37, 0.0], [-18.522, -13.109, 0.0], [0.0, 0.0, 28.874]], "elements": ["O", "O", "O", "O", "O", "O", "La", "La", "La", "Al", "Al", "Al", "Al", "Al", "Al", "La", "La", "La", "O", "O", "O", "O", "O", "O", "O", "O", "O", "O", "O", "O", "O", "O", "O", "O", "O", "O", "La", "La", "La", "La", "La", "La", "Al", "Al", "Al", "Al", "Al", "Al", "O", "O", "O", "O", "O", "O", "O", "O", "O", "O", "O", "O", "O", "O", "O", "O", "O", "O", "La", "La", "La", "La", "La", "La", "Al", "Al", "Al", "Al", "Al", "Al", "O", "O", "O", "O", "O", "O", "O", "O", "O", "O", "O", "O", "O", "O", "O", "O", "O", "O", "La", "La", "La", "Al", "Al", "Al", "La", "La", "La", "Al", "Al", "Al", "O", "O", "O", "O", "O", "O", "O", "O", "O", "O", "O", "O", "Pt", "Pt", "Pt", "Pt", "Pt", "Pt", "Pt", "Pt", "Pt", "Pt", "Pt", "Pt", "Pt", "Pt", "Pt", "Pt", "Pt", "Pt", "Pt", "Pt", "Pt", "Pt", "Pt", "Pt", "Pt", "Pt", "Pt", "Pt", "Pt", "Pt", "Pt", "Pt", "Pt", "Pt", "Pt", "Pt", "Pt", "Pt", "Pt", "Pt", "Pt", "Pt", "Pt", "Pt", "Pt", "Pt", "Pt", "Pt", "Pt", "Pt", "Pt", "Pt", "Pt", "Pt", "Pt", "Pt", "Pt", "Pt", "Pt", "Pt", "Pt", "Pt", "Pt", "Pt"], "positions_angstrom": [[-5.192, 0.827, 5.5], [-11.366, -3.542, 5.5], [-17.54, -7.912, 5.5], [-7.125, -2.988, 5.5], [-13.299, -7.357, 5.5], [-19.473, -11.727, 5.5], [-6.18, -1.087, 6.442], [-12.354, -5.456, 6.442], [-18.528, -9.826, 6.442], [-6.291, -4.184, 6.59], [-12.465, -8.553, 6.59], [-18.639, -12.923, 6.59], [-6.043, 2.012, 6.59], [-12.217, -2.358, 6.59], [-18.391, -6.727, 6.59], [-3.085, 1.086, 6.442], [-9.259, -3.283, 6.442], [-15.433, -7.653, 6.442], [-7.694, 1.06, 6.476], [-13.868, -3.309, 6.476], [-20.042, -7.679, 6.476], [-1.564, -1.055, 6.476], [-7.738, -5.425, 6.476], [-13.912, -9.794, 6.476], [-3.945, -1.035, 7.612], [-10.119, -5.405, 7.612], [-16.293, -9.774, 7.612], [-2.294, 3.178, 7.612], [-8.467, -1.192, 7.612], [-14.641, -5.561, 7.612], [-5.43, 1.244, 8.087], [-11.604, -3.126, 8.087], [-17.778, -7.495, 8.087], [-6.812, -3.35, 8.087], [-12.986, -7.72, 8.087], [-19.16, -12.09, 8.087], [-1.53, -1.082, 9.212], [-7.704, -5.452, 9.212], [-13.878, -9.821, 9.212], [-7.708, 1.101, 9.212], [-13.882, -3.268, 9.212], [-20.056, -7.638, 9.212], [-4.616, 0.005, 9.183], [-10.79, -4.365, 9.183], [-16.963, -8.734, 9.183], [-7.71, -2.17, 9.183], [-13.883, -6.54, 9.183], [-20.057, -10.909, 9.183], [-3.015, 1.014, 9.175], [-9.189, -3.355, 9.175], [-15.363, -7.725, 9.175], [-6.226, -0.996, 9.175], [-12.399, -5.365, 9.175], [-18.573, -9.735, 9.175], [-2.43, 3.291, 10.459], [-8.604, -1.079, 10.459], [-14.777, -5.448, 10.459], [-3.884, -1.201, 10.459], [-10.058, -5.57, 10.459], [-16.232, -9.94, 10.459], [-5.257, 1.106, 10.608], [-11.431, -3.263, 10.608], [-17.605, -7.633, 10.608], [-6.884, -3.141, 10.608], [-13.058, -7.511, 10.608], [-19.232, -11.88, 10.608], [-6.146, -1.083, 11.849], [-12.336, -5.436, 11.848], [-18.502, -9.817, 11.835], [-3.06, 1.096, 11.848], [-9.242, -3.262, 11.835], [-15.418, -7.622, 11.849], [-6.135, -4.359, 11.876], [-12.326, -8.721, 11.883], [-18.494, -13.109, 11.878], [-6.155, 2.199, 11.883], [-12.344, -2.159, 11.878], [-18.504, -6.522, 11.876], [-7.62, 1.018, 11.867], [-13.818, -3.354, 11.872], [-19.979, -7.722, 11.886], [-1.59, -0.992, 11.872], [-7.757, -5.35, 11.886], [-13.927, -9.71, 11.868], [-3.936, -1.043, 13.076], [-10.174, -5.362, 12.993], [-16.297, -9.699, 12.986], [-2.272, 3.111, 12.993], [-8.397, -1.221, 12.986], [-14.646, -5.551, 13.076], [-6.753, -3.351, 13.431], [-12.972, -7.703, 13.469], [-19.137, -12.117, 13.421], [-5.409, 1.25, 13.469], [-11.621, -3.095, 13.42], [-17.759, -7.441, 13.43], [-1.507, -1.06, 14.62], [-7.693, -5.425, 14.584], [-13.868, -9.788, 14.625], [-4.544, -0.072, 14.48], [-10.74, -4.397, 14.443], [-16.913, -8.785, 14.432], [-7.674, 1.098, 14.626], [-13.853, -3.255, 14.619], [-20.027, -7.638, 14.585], [-7.74, -2.106, 14.432], [-13.931, -6.448, 14.479], [-20.072, -10.852, 14.442], [-3.006, 1.025, 14.464], [-9.193, -3.306, 14.387], [-15.38, -7.655, 14.47], [-6.165, -1.036, 14.472], [-12.386, -5.361, 14.463], [-18.527, -9.757, 14.387], [-20.944, -9.667, 15.491], [-8.592, -0.921, 15.5], [-14.692, -5.421, 15.814], [-3.827, -1.132, 15.815], [-9.911, -5.616, 15.489], [-16.078, -9.984, 15.499], [-28.943, -12.257, 17.359], [-26.744, -10.711, 17.417], [-24.22, -8.927, 17.421], [-22.05, -7.36, 17.283], [-19.808, -5.832, 17.416], [-17.306, -4.057, 17.539], [-15.104, -2.502, 17.522], [-31.149, -13.874, 17.422], [-30.624, -10.195, 17.416], [-28.121, -8.417, 17.539], [-25.919, -6.86, 17.522], [-23.451, -5.104, 17.422], [-21.194, -3.56, 17.355], [-19.011, -1.994, 17.414], [-16.489, -0.213, 17.42], [-32.81, -11.8, 17.278], [-30.881, -12.022, 19.382], [-28.587, -10.389, 19.4], [-26.227, -8.757, 19.43], [-23.909, -7.078, 19.397], [-21.619, -5.468, 19.382], [-19.316, -3.85, 19.402], [-16.994, -2.164, 19.43], [-14.638, -0.537, 19.398], [-29.332, -14.21, 19.403], [-27.042, -12.573, 19.394], [-24.708, -10.904, 19.425], [-22.366, -9.258, 19.391], [-20.074, -7.648, 19.403], [-17.767, -6.035, 19.392], [-15.421, -4.387, 19.425], [-13.089, -2.729, 19.391], [-28.942, -12.291, 21.365], [-26.627, -10.652, 21.365], [-24.312, -9.014, 21.365], [-21.997, -7.375, 21.365], [-19.681, -5.737, 21.365], [-17.366, -4.098, 21.365], [-15.051, -2.459, 21.365], [-31.258, -13.93, 21.365], [-30.488, -10.106, 21.365], [-28.173, -8.468, 21.365], [-25.858, -6.829, 21.365], [-23.543, -5.19, 21.365], [-21.228, -3.552, 21.365], [-18.912, -1.913, 21.365], [-16.597, -0.275, 21.365], [-32.804, -11.745, 21.365], [-30.873, -12.018, 23.328], [-28.558, -10.379, 23.328], [-26.243, -8.741, 23.328], [-23.927, -7.102, 23.328], [-21.612, -5.464, 23.328], [-19.297, -3.825, 23.328], [-16.982, -2.186, 23.328], [-14.667, -0.548, 23.328], [-29.327, -14.203, 23.328], [-27.012, -12.564, 23.328], [-24.696, -10.925, 23.328], [-22.381, -9.287, 23.328], [-20.066, -7.648, 23.328], [-17.751, -6.01, 23.328], [-15.436, -4.371, 23.328], [-13.12, -2.732, 23.328]]}, "notes_on_the_results": {"warnings": ["The ceramic's top, from which the height is taken, is at its highest O, and 0.25 Å above the bare face's. Of the atoms in its outer 1 Å, 2 of 12 O have risen by 0.25 Å and 6 of 12 O have sunk by 0.12 to 0.20 Å. The rest have kept their heights within 0.1 Å."]}, "run_times": ["search of a film's placings with PET-MAD (184 atoms): 122 s on 16 vCPUs (Intel Xeon).", "r²SCAN+rVV10 relaxation of a slab, 5 runs (64 to 184 atoms): 79 to 498 s each on 16 vCPUs (AMD EPYC, Intel Xeon).", "r²SCAN+rVV10 levels of a slab (184 atoms): 140 s on 16 vCPUs (AMD EPYC)."]}